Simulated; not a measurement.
{"formula": "Ti3RuPd2", "space_group": "P4/mmm", "property": "magnetic moments under pressure", "method": {"name": "r²SCAN, from cells of slightly less and more volume with the shape and atoms relaxed, at 0 K", "program": "dft", "known_error": "In our tests of r²SCAN on three strongly magnetic metals, the net moment's fall with pressure was within 12% of the measured one in two of them, but three times too small in YFe₂, and in 29 crystals whose d ln m/d ln V was 1 or more, another meta-GGA found no magnetic order in half, and typically differed by a factor of two in the rest."}, "notes": ["The remaining notes are on the crystal's structure and ground state.", "r²SCAN can give a metal moments that are too large, or that the real one lacks, and can choose the wrong order."], "structure": {"cell": {"a": 3.02, "c": 10.085}, "sites": [["Ti", "1a", 0, 0, 0], ["Ti", "2g", 0, 0, 0.3473], ["Ru", "1d", 0.5, 0.5, 0.5], ["Pd", "2h", 0.5, 0.5, 0.1844]], "relaxed_in": "r²SCAN", "starting_structure": "a calculated one from the Alexandria database"}, "values": {"log_moment_slope_with_log_volume": 1.84, "hydrostatic_bulk_modulus_GPa": 175}, "ground_state": {"method": "r²SCAN", "program": "dft", "energy_above_hull_meV_per_atom": 38, "magnetic_order": "antiferromagnetic"}, "notes_on_the_results": {"notes": ["With 2% less and more volume (steps of 0.02 in ln V), and the shape and atoms relaxed, in the same magnetic order, the pressure changes by +3.66 and −3.34 GPa, which is a bulk modulus of 175 GPa. Each 1% of volume changes a by 0.34% and c by 0.31%.", "The integral of the spin density's size, which is 0.19 μB per atom, changes by −3.49% when squeezed and by +3.88% when stretched, so d ln m/d ln V is 1.84."]}, "run_times": {"this_property": ["r²SCAN relaxation in a fixed cell, 5 runs (12 atoms, 512 k-points, spin-polarised): from 33 s (2 steps) to 1.9 min (4 steps) on 16 vCPUs (Intel Xeon), summing to 5.1 min."]}}